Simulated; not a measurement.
{"formula": "C20H28MgNa2O26", "space_group": "C2/m", "property": "effective masses", "method": {"name": "r²SCAN+rVV10 without spin–orbit coupling or phonons, as the bare bands' conductivity masses, averaged over each edge's carriers at 300 K", "program": "The DFT code and BoltzTraP2 26.3.1"}, "notes": ["A carrier's mass is the harmonic mean over directions.", "The distance to the next band is the least at one k-point, among the states within 0.1 eV of the edge.", "Values are capped at 50 mₑ. A heavier mass is only rough, and the interpolation's noise can make it far too light.", "Coordinates of k are in the reciprocal axes of the conventional cell.", "The remaining notes are on the crystal's structure and ground state.", "The gap in r²SCAN+rVV10 is typically 20 to 30% too narrow, by our tests."], "caution": "Some of these results are doubtful; see the notes after them.", "values": {"electron_mass_mₑ": 6.2, "electron_masses_by_direction_mₑ": {"along a": 2.2, "along b": 38, "normal to the ab plane": "over 50"}, "electron_density_of_states_mass_mₑ": 7.0, "effective_density_of_conduction_states_at_300_K_per_cm3": 4.6e+20, "conduction_bottom_at": "zone-boundary point k = (0, 0, 0.5)", "distance_to_the_next_conduction_band_eV": 0.34, "hole_mass_mₑ": 4.5, "hole_masses_by_direction_mₑ": {"along a": 1.6, "along b": "over 50", "normal to the ab plane": "over 50"}, "hole_density_of_states_mass_mₑ": 8.3, "effective_density_of_valence_states_at_300_K_per_cm3": 6e+20, "valence_top_at": "Γ", "distance_to_the_next_valence_band_eV": 0.0}, "structure": {"cell": {"a": 7.003, "b": 20.217, "c": 10.226, "beta": 101.97}, "sites": [["Na", "4i", 0.3164, 0, 0.3266], ["Mg", "2a", 0, 0, 0], ["H", "4h", 0, 0.1259, 0.5], ["H", "4h", 0, 0.3666, 0.5], ["H", "8j", 0.0838, 0.3726, 0.0631], ["H", "8j", 0.0876, 0.1297, 0.0602], ["H", "8j", 0.1037, 0.039, 0.776], ["H", "8j", 0.1299, 0.4612, 0.9394], ["H", "8j", 0.2245, 0.4617, 0.3993], ["H", "8j", 0.2175, 0.2485, 0.1581], ["C", "4h", 0, 0.1793, 0.5], ["C", "4h", 0, 0.3131, 0.5], ["C", "8j", 0.1009, 0.2112, 0.6141], ["C", "8j", 0.1006, 0.2811, 0.6142], ["C", "8j", 0.2002, 0.1645, 0.7233], ["C", "8j", 0.1987, 0.3287, 0.7217], ["O", "4g", 0, 0.1003, 0], ["O", "4g", 0, 0.4023, 0], ["O", "4i", 0.0382, 0, 0.803], ["O", "4i", 0.2989, 0, 0.0848], ["O", "4i", 0.3278, 0, 0.5625], ["O", "8j", 0.1964, 0.1043, 0.6987], ["O", "8j", 0.1973, 0.3881, 0.6984], ["O", "8j", 0.2158, 0.1942, 0.1618], ["O", "8j", 0.2159, 0.6879, 0.1635]], "relaxed_in": "r²SCAN+rVV10", "starting_structure": "a measured one from the Crystallography Open Database"}, "ground_state": {"method": "r²SCAN+rVV10", "program": "dft", "energy_above_hull_meV_per_atom": 88, "magnetic_order": "none"}, "notes_on_the_results": {"notes": ["Electrons, whose edge lies at the zone-boundary point k = (0, 0, 0.5): 2.21 mₑ along a, 38.4 along b and 380 normal to the ab plane, with a harmonic mean of 6.23. Their density-of-states mass, with all bands and valleys, is 6.97 mₑ. At the edge's own wavevector, the next band lies 0.51 eV higher. Among the states within 0.1 eV of the edge, that vertical distance falls to about 0.34 eV.", "The valence band comes within 0.02 eV of its top at the zone-boundary point k = (0, 0, 0.5) too.", "Holes, whose edge lies at Γ: 1.55 mₑ along a, 59 along b and 320 normal to the ab plane, with a harmonic mean of 4.51. Their band comes within 0.02 eV of that edge at the zone-boundary point k = (0, 0, 0.5), where the gap counts as direct. Their density-of-states mass, with all bands and valleys, is 8.32 mₑ. At the edge's own wavevector, the next band lies 0.07 eV lower. Among the states within 0.1 eV of the edge, that vertical distance falls to zero.", "The remaining notes are on the crystal's structure and ground state.", "Its volume ends 6% smaller than in the measured structure from which it began. The calculation leaves out thermal and zero-point expansion."], "on_the_method": {"known_error": "We have no test on bands as narrow as its electrons' and holes', whose masses depend strongly on the functional, and whose real carriers often hop as small polarons."}}, "run_times": {"this_property": ["r²SCAN+rVV10 single point with band energies, 6 runs (77 atoms, 16 k-points): from 9 s (bands at 2 k-points) to 1.8 min (bands at 320 k-points) on 16 vCPUs (AMD EPYC), summing to 6.0 min.", "BoltzTraP2, band interpolation and Boltzmann transport (77 atoms, 9 bands, 450 irreducible k-points): 5 s on 4 vCPUs (AMD EPYC).", "Together these used 97 vCPU-minutes."]}}